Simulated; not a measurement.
{"material": "Fd-3m MgCu₂(111) on C2/m Ni₃Sn₄(001)", "family": "joints between two conductors", "design": {"substrate": "Ni3Sn4", "film": "MgCu2", "fit": 1}, "method": "One abrupt interface between two stoichiometric slabs in vacuum, at 0 K, with the film strained to the substrate. Indices are on the axes of each space group's standard setting. Each crystal was relaxed beforehand in r²SCAN+rVV10 in VASP. The learned potential PET-MAD ranked its faces and endings, and with D3 chose the arrangement, and but for magnetic metals and some other magnets set the film's thinning and inner displacements and each slab's far face, which DFT holds as they are. r²SCAN+rVV10 in our DFT code (PAW, 480 eV, dipole correction) relaxed up to 6 Å on each side of the interface, and the same atoms of each slab alone, for up to three pairs of endings. The values are those of the pair with the highest work of separation less the cost of its two cuts, which is the potential's less what the bare slabs gain in DFT.", "check_against_measurements": {"summary": "The works were compared with published values for 30 pairs. The 6 pairs of solid elements, whose values rest on estimated surface energies, were 0.27 J/m² off (root mean square), but the 24 of a metal on a carbide, nitride or boride, mostly measured as liquid drops and then raised by 28% (the median by which the solid metals' calculated surface energies exceed their liquids' measured surface tensions), were 1.3 J/m² too high on average, and their differences hardly beat predicting none (1.15 against 1.26 J/m²). The work functions of 41 faces, nearly all of elements, were 0.31 eV off, and 0.11 eV too low on average. Works between other compounds, and the distance, are unchecked. About a fifth of the library was added after this comparison: most of its magnets, ordered alloys and semimetals, every crystal of over 24 atoms, and those with Pr, Nd or a noble gas.", "properties": {"work of separation": {"bar": "missed, with an error in a change of 1.18 J/m², against a bar of 0.45 and 1.44 for predicting no change", "least_change_taken_as_resolved": "1.45 J/m²"}, "contact potential": {"bar": "missed, with an error in a change of 0.41 eV, against a bar of 0.30 and 0.82 for predicting no change", "least_change_taken_as_resolved": "0.45 eV"}}}, "warnings": ["Nothing tests how far the two crystals would react in time, or whether this interface could be grown. Other faces, endings or oxygen contents can give very different values."], "substrate": {"formula": "Ni3Sn4", "space_group": "C2/m", "lattice_lengths_A": [12.135, 4.041, 5.201], "face": "(001)", "cells_in_the_ending": 1, "outer_planes_before_relaxing": "NiSn, Sn at 0.7 Å, Ni at 1.7 Å, Sn at 2.6 Å", "on_the_relaxed_bare_face": "each element's outermost atom lies at a depth of 0.0 Å for Sn and 0.1 Å for Ni", "bare_work_function_eV": 4.42}, "film": {"formula": "MgCu2", "space_group": "Fd-3m", "lattice_lengths_A": [6.94, 6.94, 6.94], "face": "(111)", "cells_in_the_ending": 1, "outer_planes_before_relaxing": "Cu₃, Mg at 1.5 Å, Cu at 2.0 Å, Mg at 2.5 Å", "on_the_relaxed_bare_face": "each element's outermost atom lies at a depth of 0.0 Å for Cu and 1.3 Å for Mg", "note": "The lattice lengths are the unstrained crystal's, and the bare levels the strained film's.", "bare_work_function_eV": 4.65}, "fit": "5 cells of MgCu₂(111) on 4 of Ni₃Sn₄(001), with [1-21] along [010], in 98.1 Å² and 174 atoms; the film is strained by −1.1% and −4.9% in the plane and +2.1% along its normal", "values": {"work_of_separation_J_per_m2": 2.46, "shortest_distance_across_A": 2.35, "contact_potential_eV": 0.23}, "standard_errors": {}, "definitions": {"work_of_separation_J_per_m2": "The energy to part the interface into two relaxed slabs, with the film still strained.", "shortest_distance_across_A": "The shortest distance between an atom of the substrate and one of the film.", "contact_potential_eV": "The film's work function less the substrate's, on the bare faces that join."}, "search": ["the learned potential PET-MAD, with D3's dispersion, relaxed 30 placings of 3 pairs of endings, and has a work of separation of 2.68 J/m² for this one", "Ni₃Sn₄ ends, before relaxing and in one cell of its face, in NiSn, Sn at 0.7 Å, Ni at 1.7 Å, Sn at 2.6 Å", "MgCu₂ ends, before relaxing and in one cell of its face, in Cu₃, Mg at 1.5 Å, Cu at 2.0 Å, Mg at 2.5 Å"], "other_endings": ["in the same DFT with MgCu₂ ending in Mg, Cu at 0.5 Å, Mg at 1.0 Å, Cu₃ at 2.5 Å, which ranks 0.48 J/m² behind: contact potential −0.41 eV and work of separation 1.97 J/m², with a bare work function of 4.01 eV for MgCu₂ and Mg–Ni nearest across (its joined cell's furthest atom, of Mg, moved 0.45 Å)", "in the same DFT with MgCu₂ ending in Mg, Cu₃ at 1.5 Å, which ranks 0.93 J/m² behind: contact potential −1.33 eV and work of separation 1.59 J/m², with a bare work function of 3.09 eV for MgCu₂ and Mg–Ni nearest across (its joined cell's furthest atom, of Mg, moved 2.00 Å; less sure, for a rearranged joined cell)"], "bonding": "shortest distance across 2.35 Å (Cu–Ni, the film's atom first); contacts within 1.17 times their covalent radii and 0.7 Å of both atoms' shortest: Cu–Ni 14.3 per nm² at 2.35–2.87 Å, Cu–Sn 28.6 per nm² at 2.48–3.16 Å, Mg–Sn 1.0 per nm² at 3.18 Å", "structure": {"cell_A": [[8.081, 0.0, 0.0], [-4.041, 12.135, 0.0], [0.0, 0.0, 40.32]], "symbols": "Ni Sn Sn Ni Sn Sn Ni Ni Sn Sn Ni Sn Sn Ni Ni Sn Sn Ni Sn Sn Ni Ni Sn Sn Ni Sn Sn Ni Ni Sn Sn Ni Sn Sn Ni Ni Sn Sn Ni Sn Sn Ni Ni Sn Sn Ni Sn Sn Ni Ni Sn Sn Ni Sn Sn Ni Ni Sn Sn Ni Sn Sn Ni Ni Sn Sn Ni Sn Sn Ni Ni Sn Sn Ni Sn Sn Ni Ni Sn Sn Ni Sn Sn Ni Mg Cu Mg Cu Cu Cu Mg Cu Mg Cu Cu Cu Mg Cu Mg Cu Cu Cu Mg Cu Mg Cu Cu Cu Mg Cu Mg Cu Cu Cu Mg Cu Mg Cu Cu Cu Mg Cu Mg Cu Cu Cu Mg Cu Mg Cu Cu Cu Mg Cu Mg Cu Cu Cu Mg Cu Mg Cu Cu Cu Mg Cu Mg Cu Cu Cu Mg Cu Mg Cu Cu Cu Mg Cu Mg Cu Cu Cu Mg Cu Mg Cu Cu Cu Mg Cu Mg Cu Cu Cu", "substrate_atoms": 84, "positions_from_the_learned_potential_A": [[-0.0, 0.56, 7.39], [2.02, 2.15, 7.31], [-0.0, 5.04, 7.77], [-0.0, 2.74, 8.82], [0.0, 0.36, 9.84], [2.02, 3.19, 10.37], [0.0, 4.87, 10.53], [2.02, 5.28, 12.17], [2.02, 0.92, 12.28], [0.0, 3.71, 12.91], [0.0, 1.36, 13.85], [2.02, 5.09, 14.79], [2.02, 1.81, 15.43], [0.0, 3.52, 15.54], [2.02, 3.89, 17.2], [0.03, 5.58, 17.28], [-0.03, 2.34, 17.84], [8.04, 0.0, 18.87], [2.02, 3.66, 19.93], [2.01, 0.57, 20.32], [-0.09, 2.15, 20.31], [-2.02, 6.63, 7.39], [-0.0, 8.22, 7.31], [-2.02, 11.11, 7.77], [-2.02, 8.8, 8.82], [-2.02, 6.43, 9.84], [-0.0, 9.26, 10.37], [-2.02, 10.94, 10.53], [-0.0, 11.34, 12.17], [0.0, 6.98, 12.28], [-2.02, 9.78, 12.91], [-2.02, 7.43, 13.85], [0.0, 11.15, 14.79], [-0.0, 7.88, 15.43], [-2.02, 9.58, 15.54], [0.02, 9.99, 17.21], [-2.02, 11.66, 17.32], [-2.01, 8.43, 17.85], [-2.0, 6.07, 18.76], [0.01, 9.82, 19.91], [-0.06, 6.53, 20.32], [-2.02, 8.27, 20.35], [4.04, 0.56, 7.39], [6.06, 2.15, 7.31], [4.04, 5.04, 7.77], [4.04, 2.74, 8.82], [4.04, 0.36, 9.84], [6.06, 3.19, 10.37], [4.04, 4.87, 10.53], [6.06, 5.28, 12.17], [6.06, 0.92, 12.28], [4.04, 3.71, 12.91], [4.04, 1.36, 13.85], [6.06, 5.09, 14.79], [6.06, 1.81, 15.43], [4.04, 3.52, 15.54], [6.06, 3.92, 17.16], [4.02, 5.58, 17.27], [4.07, 2.34, 17.85], [4.06, 0.0, 18.89], [6.06, 3.83, 19.87], [6.05, 0.38, 20.62], [4.12, 2.18, 20.33], [2.02, 6.63, 7.39], [4.04, 8.22, 7.31], [2.02, 11.11, 7.77], [2.02, 8.8, 8.82], [2.02, 6.43, 9.84], [4.04, 9.26, 10.37], [2.02, 10.94, 10.53], [4.04, 11.34, 12.17], [4.04, 6.98, 12.28], [2.02, 9.78, 12.91], [2.02, 7.43, 13.85], [4.04, 11.15, 14.79], [4.04, 7.88, 15.43], [2.02, 9.58, 15.54], [4.02, 9.98, 17.19], [2.01, 11.67, 17.33], [2.01, 8.4, 17.94], [2.03, 6.03, 18.86], [4.02, 9.8, 19.83], [4.12, 6.55, 20.26], [2.02, 8.1, 20.51], [6.16, 5.12, 33.01], [0.77, 5.12, 32.5], [-0.6, 7.55, 31.96], [1.42, 3.91, 30.46], [1.42, 6.33, 30.46], [-0.6, 5.12, 30.47], [-0.6, 7.55, 28.94], [6.13, 5.12, 28.44], [0.73, 5.12, 27.94], [-1.3, 8.77, 26.46], [-1.3, 6.34, 26.45], [0.73, 7.56, 26.47], [0.71, 5.12, 25.01], [-0.6, 7.65, 24.49], [6.06, 5.01, 23.81], [0.07, 6.21, 22.79], [0.08, 3.93, 22.06], [-1.96, 7.43, 22.57], [-1.92, 9.97, 33.01], [0.77, 9.97, 32.5], [3.44, 0.26, 31.96], [1.42, 8.76, 30.46], [1.42, 11.19, 30.46], [-0.6, 9.97, 30.47], [3.44, 0.27, 28.94], [-1.95, 9.97, 28.44], [0.73, 9.97, 27.94], [2.75, 1.47, 26.45], [-1.29, 11.18, 26.46], [4.78, 0.26, 26.49], [0.72, 9.98, 24.87], [3.51, 0.19, 24.51], [-1.99, 9.91, 23.67], [0.03, 11.22, 22.28], [0.05, 8.68, 22.27], [2.03, 0.23, 22.77], [2.12, 7.55, 33.01], [4.81, 7.55, 32.5], [3.44, 9.97, 31.96], [5.46, 6.33, 30.46], [-2.62, 8.76, 30.46], [3.44, 7.54, 30.47], [3.44, 9.97, 28.94], [2.09, 7.55, 28.44], [4.77, 7.55, 27.94], [2.75, 11.18, 26.36], [2.75, 8.77, 26.36], [-3.32, 9.98, 26.36], [4.78, 7.56, 24.96], [3.42, 9.99, 24.25], [2.07, 7.63, 23.75], [4.11, 8.71, 22.21], [4.09, 6.35, 22.73], [2.06, 10.01, 22.12], [2.12, 2.69, 33.01], [4.81, 2.69, 32.5], [3.44, 5.12, 31.96], [5.46, 1.48, 30.46], [5.46, 3.91, 30.46], [3.44, 2.69, 30.47], [3.44, 5.12, 28.94], [2.09, 2.69, 28.44], [4.77, 2.69, 27.94], [2.74, 6.33, 26.39], [2.73, 3.89, 26.43], [4.75, 5.11, 26.39], [4.73, 2.66, 24.91], [3.31, 4.99, 24.37], [2.01, 2.79, 23.72], [3.98, 3.95, 22.12], [4.03, 1.51, 22.58], [2.07, 5.5, 21.78], [6.16, 0.26, 33.01], [0.77, 0.27, 32.5], [-0.6, 2.69, 31.96], [-2.62, 11.19, 30.46], [1.42, 1.48, 30.46], [7.48, 0.26, 30.47], [-0.6, 2.69, 28.94], [6.13, 0.26, 28.44], [0.73, 0.27, 27.94], [6.77, 3.9, 26.42], [6.78, 1.48, 26.38], [0.72, 2.69, 26.39], [0.72, 0.26, 24.98], [-0.66, 2.78, 24.34], [6.12, 0.24, 23.8], [0.06, 1.45, 22.54], [4.11, 11.22, 22.14], [6.08, 2.67, 22.23]], "relaxed_positions_A": [[-0.0, 0.56, 7.39], [2.02, 2.15, 7.31], [-0.0, 5.04, 7.77], [-0.0, 2.74, 8.82], [0.0, 0.36, 9.84], [2.02, 3.19, 10.37], [0.0, 4.87, 10.53], [2.02, 5.28, 12.17], [2.02, 0.92, 12.28], [0.0, 3.71, 12.91], [0.0, 1.36, 13.85], [2.02, 5.09, 14.79], [2.02, 1.81, 15.43], [0.0, 3.52, 15.54], [2.02, 3.91, 17.21], [0.03, 5.6, 17.27], [-0.03, 2.34, 17.84], [8.05, -0.0, 18.89], [2.02, 3.64, 19.94], [2.02, 0.54, 20.35], [-0.06, 2.13, 20.3], [-2.02, 6.63, 7.39], [-0.0, 8.22, 7.31], [-2.02, 11.11, 7.77], [-2.02, 8.8, 8.82], [-2.02, 6.43, 9.84], [-0.0, 9.26, 10.37], [-2.02, 10.94, 10.53], [0.0, 11.34, 12.17], [0.0, 6.98, 12.28], [-2.02, 9.78, 12.91], [-2.02, 7.43, 13.85], [0.0, 11.15, 14.79], [0.0, 7.88, 15.43], [-2.02, 9.58, 15.54], [0.02, 10.0, 17.22], [-2.02, 11.67, 17.32], [-2.01, 8.43, 17.85], [-2.01, 6.05, 18.74], [0.02, 9.81, 19.92], [-0.07, 6.52, 20.32], [-2.0, 8.24, 20.35], [4.04, 0.56, 7.39], [6.06, 2.15, 7.31], [4.04, 5.04, 7.77], [4.04, 2.74, 8.82], [4.04, 0.36, 9.84], [6.06, 3.19, 10.37], [4.04, 4.87, 10.53], [6.06, 5.28, 12.17], [6.06, 0.92, 12.28], [4.04, 3.71, 12.91], [4.04, 1.36, 13.85], [6.06, 5.09, 14.79], [6.06, 1.81, 15.43], [4.04, 3.52, 15.54], [6.06, 3.93, 17.18], [4.02, 5.6, 17.26], [4.07, 2.34, 17.86], [4.07, -0.0, 18.9], [6.07, 3.82, 19.89], [6.04, 0.41, 20.63], [4.11, 2.16, 20.34], [2.02, 6.63, 7.39], [4.04, 8.22, 7.31], [2.02, 11.11, 7.77], [2.02, 8.8, 8.82], [2.02, 6.43, 9.84], [4.04, 9.26, 10.37], [2.02, 10.94, 10.53], [4.04, 11.34, 12.17], [4.04, 6.98, 12.28], [2.02, 9.78, 12.91], [2.02, 7.43, 13.85], [4.04, 11.15, 14.79], [4.04, 7.88, 15.43], [2.02, 9.58, 15.54], [4.03, 10.0, 17.19], [2.02, 11.67, 17.34], [2.01, 8.4, 17.95], [2.02, 6.02, 18.85], [4.04, 9.78, 19.84], [4.13, 6.56, 20.26], [2.03, 8.08, 20.52], [6.17, 5.13, 33.09], [0.78, 5.13, 32.58], [-0.59, 7.56, 32.04], [1.43, 3.92, 30.54], [1.43, 6.35, 30.55], [-0.59, 5.13, 30.55], [-0.59, 7.56, 29.02], [6.14, 5.13, 28.52], [0.74, 5.13, 28.02], [-1.29, 8.78, 26.51], [-1.3, 6.36, 26.51], [0.74, 7.57, 26.52], [0.7, 5.14, 25.06], [-0.6, 7.63, 24.52], [6.06, 5.01, 23.81], [0.08, 6.19, 22.81], [0.08, 3.93, 22.04], [-1.98, 7.42, 22.58], [-1.91, 9.98, 33.09], [0.78, 9.98, 32.58], [3.45, 0.28, 32.04], [1.43, 8.77, 30.54], [1.43, 11.2, 30.55], [-0.59, 9.98, 30.55], [3.45, 0.28, 29.02], [-1.94, 9.98, 28.52], [0.74, 9.99, 28.02], [2.76, 1.48, 26.51], [-1.29, 11.19, 26.51], [4.79, 0.27, 26.53], [0.71, 9.98, 24.9], [3.5, 0.2, 24.54], [-1.99, 9.91, 23.66], [0.01, 11.23, 22.28], [0.04, 8.66, 22.27], [2.01, 0.25, 22.81], [2.13, 7.56, 33.09], [4.82, 7.56, 32.58], [3.45, 9.98, 32.04], [5.47, 6.34, 30.54], [-2.61, 8.77, 30.55], [3.45, 7.56, 30.55], [3.45, 9.98, 29.02], [2.1, 7.56, 28.52], [4.78, 7.56, 28.02], [2.75, 11.19, 26.4], [2.75, 8.78, 26.41], [-3.31, 9.98, 26.42], [4.77, 7.56, 25.0], [3.43, 9.99, 24.27], [2.06, 7.64, 23.74], [4.1, 8.7, 22.22], [4.07, 6.34, 22.74], [2.04, 9.99, 22.13], [2.13, 2.7, 33.09], [4.82, 2.7, 32.58], [3.45, 5.13, 32.04], [5.47, 1.49, 30.54], [5.47, 3.92, 30.55], [3.45, 2.7, 30.55], [3.45, 5.13, 29.02], [2.1, 2.7, 28.52], [4.78, 2.7, 28.02], [2.75, 6.34, 26.44], [2.74, 3.91, 26.48], [4.76, 5.12, 26.45], [4.74, 2.67, 24.94], [3.31, 4.99, 24.4], [1.99, 2.8, 23.76], [3.95, 3.95, 22.11], [4.02, 1.52, 22.6], [2.06, 5.57, 21.69], [6.17, 0.28, 33.09], [0.78, 0.28, 32.58], [-0.59, 2.7, 32.04], [-2.61, 11.2, 30.54], [1.43, 1.49, 30.55], [7.49, 0.27, 30.55], [-0.59, 2.7, 29.02], [6.14, 0.28, 28.52], [0.74, 0.28, 28.02], [6.77, 3.91, 26.48], [6.79, 1.49, 26.44], [0.72, 2.71, 26.45], [0.72, 0.28, 25.03], [-0.67, 2.77, 24.38], [6.11, 0.23, 23.8], [0.04, 1.46, 22.55], [4.09, 11.24, 22.12], [6.06, 2.69, 22.27]], "largest_force_eV_per_A": 0.017}, "run_times": ["structure search with the learned potential PET-MAD and D3 (174 atoms): 254 s on 16 vCPUs (AMD EPYC).", "r²SCAN+rVV10 relaxation of a slab in our DFT code, 7 runs (84 to 174 atoms): 75 to 1,138 s each on 16 vCPUs (AMD EPYC, Intel Xeon).", "r²SCAN+rVV10 single point of a slab in our DFT code, 3 runs (174 atoms): 317 to 975 s each on 60 vCPUs (AMD EPYC, Intel Xeon).", "r²SCAN+rVV10 single point of a slab in our DFT code, 4 runs (84 to 90 atoms): 106 to 213 s each on 16 vCPUs (AMD EPYC, Intel Xeon)."]}